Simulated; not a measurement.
{"formula": "Na2MgAlF7", "space_group": "Imma", "property": "electronic permittivity and Born charges", "method": {"name": "HSE06 perturbation theory, with the ions held, on the structure from r²SCAN", "program": "dft", "known_error": "In our tests of HSE06 on 19 crystals without moments, the electronic permittivity was typically 2% from the measured one, and at worst 35% too low."}, "notes": ["The indices and the reflectance, at normal incidence, hold well below the gap and above the vibrations, and the polarisability is by Clausius and Mossotti's relation. A single permittivity is a mean over directions, and the single index and the reflectance follow from the mean electronic permittivity. The principal indices are listed lowest first, and the birefringence is their spread.", "Tensors have x along a and y in the plane of a and b, and a Born tensor is that of the atom at its site's listed position, with a row for each direction of the field. An element's sites are numbered in the structure's order.", "The structure's stability wasn't tested in HSE06.", "The remaining notes are on the crystal's structure and ground state.", "The gap of a halide in r²SCAN is typically 25 to 35% too narrow, by our tests."], "structure": {"cell": {"a": 7.027, "b": 9.977, "c": 7.299}, "sites": [["Na", "4a", 0, 0, 0], ["Na", "4c", 0.25, 0.25, 0.25], ["Mg", "4d", 0.25, 0.25, 0.75], ["Al", "4b", 0, 0, 0.5], ["F", "4e", 0, 0.25, 0.8638], ["F", "8h", 0, 0.0867, 0.2784], ["F", "16j", 0.186, 0.1125, 0.569]], "relaxed_in": "r²SCAN", "starting_structure": "a measured one from the Crystallography Open Database"}, "values": {"electronic_permittivity": 1.82, "refractive_index": 1.35, "principal_refractive_indices": [1.349, 1.35, 1.352], "birefringence": 0.003, "reflectance_below_the_gap": 0.022, "electronic_polarisability_Å3_per_formula_unit": 6.58, "electronic_permittivity_tensor": [[1.82, 0, 0], [0, 1.83, 0], [0, 0, 1.82]], "born_charges_e": [{"site": "Na1", "mean": 1.09, "tensor": [[1.13, 0, 0], [0, 1.04, -0.06], [0, -0.05, 1.09]]}, {"site": "Na2", "mean": 1.11, "tensor": [[1.07, 0, -0.07], [0, 1.14, 0], [-0.08, 0, 1.12]]}, {"site": "Mg", "mean": 1.98, "tensor": [[2.0, 0, 0.1], [0, 2.01, 0], [0.05, 0, 1.94]]}, {"site": "Al", "mean": 2.77, "tensor": [[2.75, 0, 0], [0, 2.82, 0.03], [0, 0.08, 2.74]]}, {"site": "F1", "mean": -1.01, "tensor": [[-1.19, 0, 0], [0, -0.91, 0], [0, 0, -0.92]]}, {"site": "F2", "mean": -0.99, "tensor": [[-0.85, 0, 0], [0, -0.95, 0.15], [0, 0.15, -1.16]]}, {"site": "F3", "mean": -0.99, "tensor": [[-1.02, -0.21, -0.11], [-0.21, -1.05, -0.18], [-0.12, -0.19, -0.91]]}]}, "measured": ["Measured: refractive index 1.348 (at 589 nm, middle principal value).", "Measured: refractive index 1.348 (weberite, at 589 nm, middle principal value).", "Measured: refractive index 1.346 (weberite, at 589 nm, least principal value)."], "ground_state": {"method": "r²SCAN", "program": "dft", "energy_above_hull_meV_per_atom": 0, "magnetic_order": "none"}, "run_times": {"this_property": ["HSE06 single point (22 atoms, 2×2×2 k-mesh): 9 s on 16 vCPUs (Intel Xeon).", "HSE06 DFPT permittivity and Born charges with their ground state (22 atoms, 2×2×2 k-mesh, further k-points of its own for the field's response): 25 s on 16 vCPUs (Intel Xeon).", "Together these used 9.1 vCPU-minutes."]}}